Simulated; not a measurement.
{"formula": "AgGaP2Se6", "space_group": "Pbca", "property": "refractive index and optical absorption", "method": {"name": "r²SCAN+rVV10 by independent particles, moved to HSE06's gap, without excitons, local fields, phonons or spin–orbit coupling", "program": "dft", "known_error": "In our tests on 54 crystals with direct gaps over 1.2 eV, it missed the refractive index measured below the gap by 3% on average, while Abbe numbers were about a quarter too high, and absorption near the edge was often only half the measured."}, "notes": ["Local fields would lower the index and the absorption most for light polarised perpendicular to its layers. In our tests on four layered semiconductors, that index less the one within the layers was 0.2 to 0.6 too high, so a large birefringence may be half the real one, and a small one many times too small or of the wrong sign.", "The onsets share the error of HSE06's gap. In our tests on 80 compounds of Cu or Ag, HSE06 missed the measured gap by 0.35 eV on average, and was usually too narrow.", "The remaining notes are on the crystal's structure and ground state.", "r²SCAN+rVV10 puts Cu's and Ag's filled d levels too high, so such a compound's gap is typically 0.6 to 1.1 eV too narrow, and can close."], "structure": {"cell": {"a": 7.482, "b": 12.144, "c": 22.594}, "sites": [["Ag", "8c", 0.1395, 0.0907, 0.0129], ["Ga", "8c", 0.23, 0.633, 0.8416], ["P", "8c", 0.0414, 0.6014, 0.3436], ["P", "8c", 0.2384, 0.133, 0.4123], ["Se", "8c", 0.0308, 0.2333, 0.6917], ["Se", "8c", 0.0386, 0.2352, 0.366], ["Se", "8c", 0.1272, 0.535, 0.9309], ["Se", "8c", 0.1579, 0.7009, 0.4937], ["Se", "8c", 0.1788, 0.0127, 0.1192], ["Se", "8c", 0.1851, 0.5086, 0.2729]], "relaxed_in": "r²SCAN+rVV10", "starting_structure": "a measured one from the Crystallography Open Database"}, "values": {"refractive_index_at_long_wavelengths": 2.63, "electronic_permittivity": 6.93, "refractive_index_at_589_nm": 2.87, "refractive_index_at_589_nm_by_polarisation": {"along a": 2.74, "along b": 3.04, "along c": 2.83}, "birefringence_at_long_wavelengths": 0.22, "birefringence_at_589_nm": 0.301, "abbe_number": null, "onset_of_direct_absorption_at_1_per_μm_eV": 2.73, "onset_above_band_gap_eV": 0.24, "onset_of_direct_absorption_at_10_per_μm_eV": 3.06, "direct_absorption_at_589_nm_per_μm": 0, "efficiency_of_an_ideal_solar_cell_0.5_μm_thick_by_direct_absorption_percent": 8.0}, "ground_state": {"method": "r²SCAN+rVV10", "program": "dft", "energy_above_hull_meV_per_atom": 0, "magnetic_order": "none"}, "notes_on_the_results": {"notes": ["Every transition is moved up by 0.60 eV, which makes the least direct gap 2.49 eV, as in HSE06. That is also its band gap.", "The transition across r²SCAN+rVV10's least direct gap, at Γ, is forbidden or nearly so: its Kane energy 2|p|²/m is under 0.01 eV. The first transition at that point whose mean Kane energy is 1 eV or more lies 0.75 eV higher.", "The polarisations' onsets lie close together: their spread, from where one reaches 1 per μm to where all do, is 0.08 eV.", "Up to 9 eV, the mean ε₂, smoothed by 0.1 eV, has peaks of 9.3 at 4.7 eV and 7.5 at 7.4 eV.", "The mean index rises by 0.2593 from 656 to 486 nm, for an Abbe number of 7.2, which doesn't count, since the crystal absorbs at or near those wavelengths.", "Sunlight (AM1.5G) offers 6.3 mA/cm² above the band gap of 2.49 eV, of which a film 500 nm thick on a mirror, with no reflection at its front, absorbs 4.0. With only the radiative loss of a perfect absorber with that gap, a film's efficiency would be 8.0%."]}, "run_times": {"this_property": ["HSE06 single point with band energies (80 atoms, 4 k-points, bands at 1 k-point): 2.5 min on 32 vCPUs (AMD EPYC).", "r²SCAN+rVV10 single point with independent-particle optics (80 atoms, 8 k-points, 920 bands, k·p interpolation between the k-points): 11 min on 16 vCPUs (Intel Xeon).", "r²SCAN+rVV10 single point with independent-particle optics (80 atoms, 8 k-points, 1 k-point for the optics, 138 empty bands): 4.6 min on 16 vCPUs (Intel Xeon).", "Together these used 5.6 vCPU-hours."]}}